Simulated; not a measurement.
{"formula": "PdPtSe4", "space_group": "P2/m", "property": "band gap", "method": {"name": "HSE06, without phonons or spin–orbit coupling, but for the values that name the coupling", "program": "dft", "known_error": "In our tests HSE06 closed several narrow gaps, of up to 0.3 eV, and an optical one of 0.75 eV. A zero can also be false where the real crystal has a lower symmetry."}, "notes": ["The calculation keeps the crystal's symmetry, so it could miss a gap that needs orbitals or charges to order, or atoms to pair."], "values": {"band_gap_eV": 0.0, "band_gap_with_spin_orbit_eV": 0.0}, "structure": {"cell": {"a": 5.013, "b": 3.742, "c": 6.5, "beta": 90.19}, "sites": [["Pd", "1a", 0, 0, 0], ["Pt", "1f", 0, 0.5, 0.5], ["Se", "2m", 0.2608, 0, 0.3375], ["Se", "2n", 0.2549, 0.5, 0.8318]], "relaxed_in": "r²SCAN+rVV10", "starting_structure": "a calculated one from the Alexandria database"}, "ground_state": {"method": "r²SCAN+rVV10", "program": "dft", "energy_above_hull_meV_per_atom": 4, "band_gap_eV": 0.0, "band_gap_with_spin_orbit_eV": 0.0, "magnetic_order": "none"}, "notes_on_the_results": {"notes": ["When HSE06 is made self-consistent with spin–orbit coupling, there is still no gap."]}, "run_times": {"this_property": ["HSE06 single point with band energies (6 atoms, 140 k-points, bands at 10 k-points): 21 s on 16 vCPUs (AMD EPYC).", "HSE06 single point (6 atoms, 140 k-points): 16 s on 16 vCPUs (AMD EPYC).", "r²SCAN+SOC single point with band energies (6 atoms, 224 k-points, with a search for the band edges over many further k-points): 17 s on 16 vCPUs (AMD EPYC).", "HSE06+SOC single point with band energies (6 atoms, 140 k-points, bands at 4 k-points): 2.3 min on 16 vCPUs (AMD EPYC).", "r²SCAN single point, 2 runs (6 atoms): 6 s (72 k-points) and 21 s (700 k-points) on 4 vCPUs (AMD EPYC).", "r²SCAN single point with band energies (6 atoms, 336 k-points, bands at 484 k-points): 11 s on 16 vCPUs (AMD EPYC).", "Together these used 55 vCPU-minutes."]}}